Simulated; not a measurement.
{"formula": "TaO2Br", "space_group": "Cmcm", "property": "electric field gradients and quadrupole couplings", "method": {"name": "r²SCAN+rVV10", "program": "dft", "known_error": "In our tests on 74 crystals, 83 quadrupole couplings of various elements lay typically 10% from the measured ones, and within 25% four times in five, though small ones can be far off."}, "notes": ["The gradients are for atoms at rest. Vzz is the tensor's principal value of largest size. A coupling is the size of eQVzz/h, for the isotope's tabulated quadrupole moment Q (Stone, IAEA, INDC(NDS)-0833, 2021). A site's number counts its element's sites in the structure's order.", "Spin–orbit coupling is left out, which can move the gradients at and beside Ta. In our tests it moved some heavy elements' by next to nothing, and Bi's in Bi₂Se₃ by over half.", "The remaining notes are on the crystal's structure and ground state.", "The gap in r²SCAN+rVV10 is typically 20 to 30% too narrow, by our tests."], "values": {"sites": {"Ta": {"Vzz_1e21_V_per_m2": -51.0, "asymmetry": 0.65, "isotope": "181Ta", "quadrupole_coupling_size_MHz": 3907, "highest_NQR_line_MHz": 800}, "O1": {"Vzz_1e21_V_per_m2": -0.75, "asymmetry": 0.48, "isotope": "17O", "quadrupole_coupling_size_MHz": 0.462, "highest_NQR_line_MHz": 0.133}, "O2": {"Vzz_1e21_V_per_m2": -3.78, "asymmetry": 0.27, "isotope": "17O", "quadrupole_coupling_size_MHz": 2.34, "highest_NQR_line_MHz": 0.691}, "Br": {"Vzz_1e21_V_per_m2": -26.1, "asymmetry": 0.32, "Vzz_axis": "along a", "isotope": "79Br", "quadrupole_coupling_size_MHz": 195, "highest_NQR_line_MHz": 98.9}}}, "structure": {"cell": {"a": 3.818, "b": 19.375, "c": 3.698}, "sites": [["Ta", "4c", 0, 0.0733, 0.25], ["O", "4c", 0, 0.5825, 0.25], ["O", "4c", 0, 0.967, 0.25], ["Br", "4c", 0, 0.821, 0.25]], "relaxed_in": "r²SCAN+rVV10", "starting_structure": "a calculated one from the Open Quantum Materials Database"}, "ground_state": {"method": "r²SCAN+rVV10", "program": "dft", "energy_above_hull_meV_per_atom": 0, "magnetic_order": "none"}, "notes_on_the_results": {"notes": ["By Löwdin's projections, Br's p orbital along the axis of Vzz holds 1.91 electrons, and the two across it 1.71 each on average. These counts move charge from anions to cations, so they compare only between sites with like neighbours, and to about 0.03 electron. In our tests such counts followed large changes of a gradient, but not always those of about 10%."]}, "run_times": {"this_property": ["r²SCAN+rVV10 single point with electric field gradients (8 atoms, 288 k-points): 15 s on 4 vCPUs (Intel Xeon).", "r²SCAN+rVV10 single point (8 atoms, 288 k-points): 26 s on 4 vCPUs (Intel Xeon).", "Together these used 2.7 vCPU-minutes."]}}